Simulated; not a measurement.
{"formula": "C", "space_group": "Fd-3m", "property": "point defect", "of": {"defect": "Sb on C's site"}, "method": {"name": "HSE06 supercell at one k-point, with the atoms relaxed from where r²SCAN left them after a search in PBEsol, and corrected for its size, with r²SCAN's changes of energy in a larger supercell of 280 atoms", "program": "VASP 6.6.1, with our DFT code for the band gap and the permittivities, and pydefect 0.10.1 for the correction", "known_error": "This sort of defect wasn't checked systematically, but donors' levels deeper than 0.1 eV were 0.3 eV from measured ones on average, and anion vacancies' 0.5 eV; those tests had no larger supercell and no relaxation in the hybrid. This method failed a later check on impurities of many sorts, though it would have passed without the cases in Ge. It missed 11 of 52 measured levels, and we allowed at most a fifth. With each missed one put at a band edge, it was off by 17% of the gap on average, and a guess of mid-gap by 24%. That leaves out 54 more, which it hadn't settled or hadn't been run for. Of the 33 in hosts other than Ge it missed 2, and was off by 9%, against that guess's 24%."}, "notes": ["Charges from +1 to −1 were calculated, in a supercell of 128 atoms whose images lie 10.1 Å apart. There, at one mean-value k-point, away from Γ, VASP relaxed ten defect structures with PBEsol, and then, with r²SCAN, the best at each charge that the defect held. A relaxation stops, often at its first step in the second functional, once it is predicted to gain under 4 meV more in the first or 8 meV in the second, and that gain is counted. One that runs out of steps may have up to 50 meV left. The size correction (after Kumagai and Oba) uses a static permittivity of 5.8.", "The remaining notes are on the crystal's structure and ground state.", "A real form can lie above another if it is made at high pressure or temperature. DFT can also misrank two forms, as r²SCAN puts rutile above anatase, and hcp Co above bcc.", "The gap in r²SCAN is typically 20 to 30% too narrow, by our tests."], "caution": "Some of these results are doubtful; see the notes after them.", "structure": {"origin_choice": 2, "cell": {"a": 3.56}, "sites": [["C", "8a", 0.125, 0.125, 0.125]], "relaxed_in": "r²SCAN", "starting_structure": "a measured one from the Crystallography Open Database"}, "values": {"host_band_gap_eV": 5.3, "stable_charges": [1, 0], "further_charges_may_be_stable": true, "transition_levels": [{"charges": "+1/0", "above_valence_band_eV": null, "below_conduction_band_eV": null}]}, "ground_state": {"method": "r²SCAN", "program": "our DFT code", "energy_above_hull_meV_per_atom": 113, "magnetic_order": "none"}, "notes_on_the_results": {"notes": ["VASP then relaxed the perfect cell and three of the defect's structures in HSE06, on the same lattice. The perfect cell's atoms hardly moved. The valence-band top is the perfect cell's highest level, moved by r²SCAN's step from its k-point to the true top, and the gap of 5.3 eV is HSE06's by our DFT code.", "A carrier is widely spread in the hybrid. In so small a cell its exchange with itself and the size correction then make its level too deep, so that isn't settled.", "With r²SCAN, VASP also relaxed the states that are stable or nearly so in a larger supercell, of 280 atoms whose images lie 12.8 Å apart, and corrected them likewise. That changed their energies by −0.38 eV at +1 and −0.68 eV at 0. HSE06 wasn't run in that cell, and its energies at those charges are given the same changes.", "As the Fermi level rises through the gap, the defect's charge goes from +1 to 0. (+1/0) isn't settled, and came out 4.90 eV above the valence-band top and 0.41 eV below the conduction-band bottom. No negative state was found to be stable in the gap.", "Counting from the valence-band top, the study from r²SCAN's energies, in the same gap, has (+1/0) at 5.06 eV.", "At a charge of +1, it has 4 C at 1.87 Å, where C had 4 C at 1.54 Å. At a charge of 0, with one unpaired electron, it has 4 C at 1.87 Å, where C had 4 C at 1.54 Å.", "The defect's own relaxation in HSE06 gained 0.00 eV at +1, 0.00 eV at 0 and 0.01 eV at −1. At a charge of 0 a carrier has a wide orbital, which in so small a cell gains up to 0.18 eV too much by exchange with itself, so it may be bound that much less.", "The following capture's numbers are only for information, and aren't settled, since its level isn't. At a charge of 0 the defect can capture a hole from the valence-band top, which frees 4.90 eV. The atoms then move, by 0.2 amu^½ Å in mass-weighted distance, and give 0.04 eV to phonons, so the emission peaks at 4.85 eV. They relax too little within the cell for the phonons' energy to be told from noise, but by a classical estimate the band is 0.11 eV wide at half its height at 300 K. As it came, that energy is 120 meV, for a Huang–Rhys factor of 0.3, which is only for information. The two states' parabolas cross 143.6 eV up, which is the classical barrier to capture without light. Any error in HSE06's gap passes into these energies.", "At a charge of −1 the extra electrons spread widely from each of the search's usual starting structures that settled in PBEsol, whose conduction band lies too low. So three distorted starting structures were relaxed again at a k-point where that band lies 0.20 eV higher. The lowest structure that kept those electrons localised gave no such state back at the usual k-point, with its atoms held. A DX centre isn't ruled out.", "At a charge of 0 the larger supercell changed the energy by far more than is usual, so the two cells may have relaxed to different structures, and the energies and levels there are less sure. The capture's numbers may then be far off, since its energy includes that change, and its relaxation is the first cell's. Only the nearest neighbours are listed, so longer bonds may be left out.", "HSE06 often makes so wide a gap too narrow, by a few tenths of an eV or, in the widest, by over 2 eV, so levels may lie further from one edge or both than is given, and one just inside the true gap may be missed.", "The functionals r²SCAN and HSE06 agree that this defect can turn positive (a donor level), and that it is stable at a charge of +1 and 0. A level counts here however deep it is, and needn't dope the crystal. Further charges may be stable in each. The defect has no settled list of charges in DD-RSH-CAM. No level has a value in two of them. These results aren't independent: each hybrid starts from r²SCAN's structures and spins and tries no other charge, and r²SCAN takes HSE06's band edges.", "Across a series of dopants on C's site in this crystal, r²SCAN, HSE06 and DD-RSH-CAM agree on the trend of the levels that all three give as values. Among 16 dopants, 226 pairs of those levels have the same charges and lie at least 5% of the gap apart in some functional, and all three put 226 of these pairs in the same order. That leaves out any level that one of them doesn't settle, on which they may agree less. On whether a dopant can turn positive, negative, both or neither anywhere in the gap, they agree for 14 of the 15 whose stable charges all three give.", "The remaining notes are on the crystal's structure and ground state.", "Another structure of this formula, a measured one (COD 1200018) in space group R-3m, whose strongest bonds, judged by their lengths, form layers, lies 113 meV per atom below the crystal."]}, "run_times": {"this_property": ["Our DFT code, r²SCAN single point (2 atoms, 9×9×9 k-mesh): 3 s on 4 vCPUs (AMD EPYC).", "Our DFT code, HSE06 single point with band energies (2 atoms, 432 k-points, bands at 2 k-points): 3 s on 16 vCPUs (Intel Xeon).", "Our DFT code, r²SCAN single point with band energies (2 atoms, 12×12×12 k-mesh, bands at 4 k-points): 2 s on 4 vCPUs (AMD EPYC).", "Our DFT code, r²SCAN DFPT Γ-point phonons, permittivity and Born charges with their ground state (2 atoms, 9×9×9 k-mesh, further k-points of its own for the field's response): 4 s on 4 vCPUs (AMD EPYC).", "pydefect, finite-size charge corrections, 16 runs: 1 to 3 s each on 4 vCPUs (AMD EPYC), summing to 36 s.", "Its runs, timed or not, include those on the perfect crystal, and the semilocal search for the defect's structures."]}}